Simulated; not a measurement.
{"formula": "BaSiO3", "space_group": "P2_12_12_1", "property": "electric field gradients and quadrupole couplings", "method": {"name": "r²SCAN", "program": "dft", "known_error": "In our tests on 74 crystals, 83 quadrupole couplings of various elements lay typically 10% from the measured ones, and within 25% four times in five, though small ones can be far off."}, "notes": ["The gradients are for atoms at rest. Vzz is the tensor's principal value of largest size. A coupling is the size of eQVzz/h, for the isotope's tabulated quadrupole moment Q (Stone, IAEA, INDC(NDS)-0833, 2021). A site's number counts its element's sites in the structure's order.", "The remaining notes are on the crystal's structure and ground state.", "A real form can lie above another if it is made at high pressure or temperature. DFT can also misrank two forms, as r²SCAN puts rutile above anatase, and hcp Co above bcc.", "The gap in r²SCAN is typically 20 to 30% too narrow, by our tests."], "caution": "Some of these results are doubtful; see the notes after them.", "structure": {"cell": {"a": 4.589, "b": 5.617, "c": 12.473}, "sites": [["Ba", "4a", 0.2292, 0.1868, 0.1425], ["Si", "4a", 0.176, 0.8005, 0.9266], ["O", "4a", 0.177, 0.28, 0.5433], ["O", "4a", 0.2413, 0.0762, 0.9041], ["O", "4a", 0.2435, 0.6142, 0.8328]], "relaxed_in": "r²SCAN", "starting_structure": "a calculated one from the Materials Project"}, "values": {"sites": {"Ba": {"Vzz_1e21_V_per_m2": 10.7, "asymmetry": 0.72, "isotope": "137Ba", "quadrupole_coupling_size_MHz": 61.2, "highest_NQR_line_MHz": 33.2}, "Si": {"Vzz_1e21_V_per_m2": -4.22, "asymmetry": 0.81}, "O1": {"Vzz_1e21_V_per_m2": 6.68, "asymmetry": 0.36, "Vzz_axis": "at 22° to its shortest bond (to Si)", "isotope": "17O", "quadrupole_coupling_size_MHz": 4.13, "highest_NQR_line_MHz": 1.21}, "O2": {"Vzz_1e21_V_per_m2": 3.38, "asymmetry": 0.57, "Vzz_axis": "towards a neighbouring Si", "isotope": "17O", "quadrupole_coupling_size_MHz": 2.1, "highest_NQR_line_MHz": 0.595}, "O3": {"Vzz_1e21_V_per_m2": 4.01, "asymmetry": 0.24, "Vzz_axis": "towards a neighbouring Si", "isotope": "17O", "quadrupole_coupling_size_MHz": 2.48, "highest_NQR_line_MHz": 0.736}}}, "ground_state": {"method": "r²SCAN", "program": "dft", "energy_above_hull_meV_per_atom": 15, "magnetic_order": "none"}, "notes_on_the_results": {"notes": ["By Löwdin's projections, O1's p orbital along the axis of Vzz holds 1.60 electrons, and the two across it 1.78 each on average; O2's p orbital along the axis of Vzz holds 1.64 electrons, and the two across it 1.74 each on average; O3's p orbital along the axis of Vzz holds 1.64 electrons, and the two across it 1.74 each on average. These counts move charge from anions to cations, so they compare only between sites with like neighbours, and to about 0.03 electron. So small an imbalance says little about the gradient.", "Where the asymmetry is near 1, Vzz's sign and axis say little.", "The remaining notes are on the crystal's structure and ground state.", "The crystal lies 15 meV per atom above another structure of this formula, one from the Materials Project in space group C2/c."]}, "run_times": {"this_property": ["r²SCAN single point with electric field gradients (20 atoms, 120 k-points): 13 s on 4 vCPUs (AMD EPYC).", "r²SCAN single point (20 atoms, 120 k-points): 62 s on 4 vCPUs (Intel Xeon).", "Together these used 5.0 vCPU-minutes."]}}